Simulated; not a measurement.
{"formula": "C26H20Mn2N4O12P2", "space_group": "P-1", "property": "magnetic ground state among collinear orders", "method": {"name": "r²SCAN+rVV10", "program": "dft", "known_error": "On insulators without a U in our tests, it told rightly whether a magnet has a net moment or is an antiferromagnet in 124 of 135, missed measured ordered moments by 0.4 μB on average, and gave an order to 9 of 22 that really have none. Its competing phases and elements may have used one too. Put on one zero, their energies agreed within 0.13 meV per atom in nine of ten, but about one magnetic run in fifty ended in another state."}, "notes": ["The moments are spins alone, and a site's is that within a sphere whose radius is about 0.4 of its atom's shortest bond.", "Without a U, the gap in r²SCAN+rVV10 of a compound with moments on an open d shell can be several times too narrow."], "caution": "Some of these results are doubtful; see the notes after them.", "values": {"magnetic_order": "antiferromagnetic", "kind_of_order_is_decided_in_this_method": true, "net_moment_μB_per_formula_unit": 0.0, "site_moments_μB": {"Mn": [4.17, -4.17]}, "list_of_orders": [{"order": "spins opposed in all of the Mn–Mn pairs at 3.33 Å, all at 5.73 Å, none at 8.61 Å and none at 8.95 Å", "energy_meV_per_magnetic_atom": -4.2}, {"order": "spins opposed in all of the Mn–Mn pairs at 3.33 Å, all at 5.73 Å, all at 8.61 Å and none at 8.95 Å", "energy_meV_per_magnetic_atom": -4.2}, {"order": "spins opposed in all of the Mn–Mn pairs at 3.33 Å, all at 5.73 Å, none at 8.61 Å and all at 8.95 Å", "energy_meV_per_magnetic_atom": -4.2}, {"order": "the ground state's order (spins opposed in all of the Mn–Mn pairs at 3.33 Å, all at 5.73 Å, all at 8.61 Å and all at 8.95 Å)", "energy_meV_per_magnetic_atom": -4.2}, {"order": "parallel spins", "energy_meV_per_magnetic_atom": 0}]}, "structure": {"cell": {"a": 7.606, "b": 9.397, "c": 10.616, "alpha": 113.85, "beta": 91.49, "gamma": 102.43}, "sites": [["N", "2i", 0.1005, 0.2005, 0.3079], ["N", "2i", 0.3286, 0.3821, 0.2077], ["H", "2i", 0.0198, 0.3663, 0.6948], ["H", "2i", 0.0787, 1.0096, 0.7188], ["H", "2i", 0.1363, 0.9106, 0.47], ["H", "2i", 0.1464, 0.5303, 0.9395], ["H", "2i", 0.2253, 0.6314, 0.7335], ["H", "2i", 0.2904, 0.8918, 0.2084], ["H", "2i", 0.3843, 0.3028, 0.811], ["H", "2i", 0.4245, 0.7991, 0.6397], ["H", "2i", 0.4355, 0.1725, 0.5622], ["H", "2i", 0.4602, 0.4082, 0.05], ["Mn", "2i", 0.1923, 0.1236, 0.0964], ["C", "2i", 0.0119, 0.889, 0.644], ["C", "2i", 0.041, 0.3212, 0.5864], ["C", "2i", 0.0445, 0.833, 0.5051], ["C", "2i", 0.1567, 0.4207, 0.5377], ["C", "2i", 0.1826, 0.3539, 0.3961], ["C", "2i", 0.2469, 0.5835, 0.625], ["C", "2i", 0.3008, 0.4507, 0.3421], ["C", "2i", 0.3561, 0.6756, 0.5729], ["C", "2i", 0.3853, 0.6121, 0.4306], ["C", "2i", 0.4393, 0.4699, 0.1572], ["C", "2i", 0.4741, 0.3681, 0.7641], ["C", "2i", 0.4847, 0.0162, 0.9349], ["C", "2i", 0.4981, 0.7027, 0.3726], ["P", "2i", 0.0529, 0.7416, 0.0668], ["O", "2i", 0.0266, 0.881, 0.0346], ["O", "2i", 0.1185, 0.3608, 0.9191], ["O", "2i", 0.1601, 0.6462, 0.9508], ["O", "2i", 0.1809, 0.8145, 0.2103], ["O", "2i", 0.3614, 0.0826, 0.9291], ["O", "2i", 0.4106, 0.0287, 0.1559]], "relaxed_in": "r²SCAN+rVV10", "starting_structure": "a measured one from the Crystallography Open Database"}, "ground_state": {"method": "r²SCAN+rVV10", "program": "dft", "energy_above_hull_meV_per_atom": 177}, "notes_on_the_results": {"notes": ["By their coarse meshes of k-points, the list's energies can be several meV off.", "Spins are opposed in all of the Mn–Mn pairs at 3.33 Å. The spins form alternating (100) layers, 2.8 to 4.5 Å apart.", "This is the lowest state found from 16 collinear starts. The list's distances and energies, per Mn, are from rougher runs with fewer k-points, on the structure relaxed from parallel spins. With the full k-points, and relaxed only where that promised a gain, this state lies 4.2 meV per Mn below parallel spins. Relaxing this order promised next to no gain, so its structure is the one to which the parallel start relaxed. The list leaves out further states, from −3.7 up."]}}